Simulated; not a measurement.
{"material": "amorphous SiO₂/largely crystalline HfO₂ with an oxide layer of Zr, at 3.6×10¹⁴ cations/cm²", "family": "thinner and thicker dipole layers between amorphous silica and largely crystalline hafnia", "design": {"dopant": "Zr", "codopant": null, "share": 50, "cations": 4}, "added_cations_1e14_per_cm2": {"Zr": 3.63}, "method": "Learned potentials made this structure. NEP89 quenched the two films, and PET-MAD relaxed them, and then, with every mass set to 25 u, melted the middle of the stack at 5000 K, held it at 3200 K for 4.5 ps, cooled it to 1400 K in 9 ps and then to 100 K, and relaxed it. r²SCAN at 500 eV (PAW, Γ point, dipole correction) then relaxed it for up to 12 steps, towards 0.12 eV/Å. Atoms tagged 0 stayed where the potentials put them, and those tagged 2 moved as one body. The undoped stacks' and crystalline oxides' values were calculated beforehand in the DFT code, with the same PAW files. A threshold shift is the vacuum step of a blank, which is the same stack with a layer of HfO₂, less this stack's. The blank's layer has as many cations as this one. What HSE06 adds to the blank is taken from a blank with eight. No cell was tested for whether bonds still join the silica to the hafnia.", "check_against_measurements": "At this dose the method failed its check. With La, Al and Y, mean shifts from the blank were 0.165 V off, where predicting no shift gives 0.166, though the three came out in the measured order. From the stack with no layer, which wasn't the check's zero, they were 0.05 V off. The measured values were interpolated or scaled from other doses, and the other elements and quantities are unchecked at this one. No measured shift was compared for Zr.", "limits": "There is no silicon channel, gate metal or fixed charge, and the layer was put at the interface by hand. The potentials have no explicit long-range electrostatics. PET-MAD's energies favour large dipoles more than r²SCAN's do, so it probably exaggerates differences between layers. The slab's free faces can set its gap. The melt's height is fixed by an assumed volume for each oxide, which the added thickness mostly repeats.", "note": "This is one small glass. Its step scatters from glass to glass by 0.6 to 1.2 V, depending on the layer, so only the mean of many is a prediction. A state's shares are as the DFT code divides it among the atoms, and another division would give other shares.", "zero_of_the_shifts": "The blank only adds HfO₂ to HfO₂, which should shift nothing, yet its vacuum step lies 0.21 ± 0.05 V from that of the stack with no layer, for an unknown cause. So the zero of these shifts is unsure by about that much, and those from the blank were mostly more negative than the measured ones. This layer's mean shift is negative from the blank and positive from the stack with no layer, so the calculation doesn't show which way it moves a threshold.", "threshold_shift_of_all_cells_V": {"mean": -0.005, "standard_error": 0.066, "cells": 126, "mean_from_the_stack_with_no_layer": 0.207}, "r2SCAN": {"vacuum_step_hafnia_less_silica_eV": -0.334, "slab_gap_eV": 3.725, "highest_filled_state_shares": {"O": 0.94, "Si": 0.0, "Hf": 0.05, "Zr": 0.0}, "lowest_empty_state_shares": {"O": 0.31, "Si": 0.02, "Hf": 0.03, "Zr": 0.63}, "threshold_shift_V": -1.047, "largest_force_left_eV_per_angstrom": 0.203, "dopants": {"Zr": {"effective_coordination_number": 4.66, "oxygen_bond_angstrom": 2.036, "share_of_its_oxygens_on_Si": 0.45, "share_of_its_oxygens_on_Hf": 0.55}}, "Si_O_Si_bridges": 41, "oxygens_on_one_Si": 14, "O_O_bonds": 0}, "structure_from_the_learned_potentials": {"cell_angstrom": [10.5, 10.5, 28.0], "elements": "O O Si O O O O O O O Si O O O Si Si O O Si Si O O Si Si O O Si O Si Si O Si Si Si Si Si O Si Si O Si O Si O O O O O Si O O O O O O Si O O O O O O O Si O O Si O O O O O Hf O O Hf O O O O O Hf Hf Hf O Hf O O O O Hf O O O Hf O O Hf Hf O O O O O O O Hf O O O Hf Hf Hf O O O O O O O O Hf O O O Hf Hf Hf O Hf O Hf O O Hf O O O O Hf Hf Hf O O Zr O O Zr O O O O O Zr O Zr", "tags": "010111010010110100001001011111000111000000000101000011110111110111111000211212212211112222212211112211211212211121122121221121121222211211221221111111111111", "positions_angstrom": [[8.918, 8.432, 8.537], [3.02, 0.304, 12.251], [9.775, 1.052, 7.303], [7.8, 10.09, 10.326], [10.03, 8.498, 10.926], [5.382, 10.178, 11.04], [4.837, 8.443, 8.135], [9.897, 6.883, 13.019], [6.283, 1.078, 8.751], [0.777, 1.049, 6.716], [8.681, 9.838, 14.429], [5.702, 6.305, 5.706], [0.534, 0.382, 11.195], [5.178, 6.559, 10.15], [7.134, 6.383, 6.578], [2.982, 1.608, 13.229], [3.78, 4.45, 5.451], [2.109, 9.531, 5.591], [1.842, 8.138, 6.432], [5.511, 2.351, 8.105], [6.657, 3.601, 13.256], [2.535, 3.349, 7.405], [4.111, 5.93, 6.102], [9.361, 4.286, 10.532], [6.579, 3.515, 7.882], [10.287, 2.758, 16.639], [0.359, 1.573, 10.13], [4.196, 6.834, 14.829], [5.649, 2.746, 12.391], [8.561, 8.708, 10.06], [4.159, 5.885, 7.726], [8.142, 3.76, 7.604], [2.794, 3.078, 8.974], [4.707, 2.922, 16.439], [3.067, 4.238, 11.633], [0.321, 9.557, 12.092], [8.94, 2.442, 7.004], [2.239, 0.499, 6.289], [9.228, 8.556, 6.946], [8.087, 7.658, 6.177], [5.133, 6.892, 8.569], [8.111, 5.044, 6.579], [3.501, 2.99, 6.14], [4.367, 2.756, 9.174], [4.866, 2.257, 6.631], [10.209, 2.923, 10.806], [2.849, 6.98, 5.783], [10.258, 5.685, 10.611], [3.508, 9.333, 8.464], [3.264, 0.193, 7.57], [6.653, 6.576, 8.121], [2.259, 8.384, 8.001], [8.044, 7.317, 10.849], [2.717, 5.602, 12.41], [1.517, 8.634, 12.583], [3.91, 9.673, 11.522], [0.204, 7.961, 6.489], [2.597, 4.285, 10.072], [8.143, 4.73, 11.487], [8.728, 5.213, 14.681], [4.173, 8.347, 12.451], [7.245, 9.378, 13.825], [8.663, 4.085, 9.115], [6.482, 0.589, 10.327], [3.242, 9.463, 10.045], [10.414, 5.654, 16.897], [9.564, 6.856, 11.497], [1.796, 1.914, 9.474], [6.846, 5.56, 16.843], [9.102, 10.183, 6.694], [2.8, 1.732, 5.358], [9.939, 0.973, 8.923], [10.288, 8.127, 22.215], [4.997, 9.837, 18.684], [8.586, 5.288, 19.031], [6.788, 2.879, 22.218], [5.268, 1.627, 15.73], [1.541, 4.172, 22.589], [3.288, 1.404, 20.828], [5.953, 8.199, 16.384], [10.286, 9.378, 20.632], [3.288, 2.878, 22.216], [8.647, 1.403, 17.049], [10.212, 9.385, 18.546], [2.458, 2.921, 12.353], [5.696, 8.232, 14.236], [8.538, 1.733, 22.642], [3.288, 6.655, 20.83], [6.789, 6.654, 20.829], [8.536, 9.422, 22.59], [8.538, 5.542, 21.117], [8.517, 0.113, 18.996], [10.289, 6.656, 20.826], [1.537, 1.731, 22.64], [2.694, 7.231, 13.528], [6.364, 6.535, 13.191], [2.113, 1.451, 14.571], [10.222, 4.036, 18.37], [3.288, 8.128, 22.217], [5.037, 1.732, 22.641], [1.48, 0.016, 19.123], [2.979, 0.046, 16.998], [10.287, 1.405, 20.829], [4.601, 1.92, 13.252], [3.544, 7.664, 17.499], [5.038, 6.982, 22.642], [4.93, 6.292, 16.804], [6.787, 9.377, 20.633], [10.287, 4.129, 20.635], [4.779, 4.038, 11.656], [7.058, 9.195, 18.448], [1.462, 1.572, 16.568], [6.789, 8.127, 22.217], [9.167, 8.56, 15.354], [8.609, 2.802, 18.662], [5.034, 4.172, 22.59], [8.534, 4.174, 22.592], [8.657, 0.782, 15.108], [6.788, 1.405, 20.83], [3.108, 2.777, 16.677], [8.54, 6.981, 22.642], [5.038, 0.291, 21.117], [1.427, 6.995, 15.148], [1.548, 5.32, 18.98], [3.288, 4.128, 20.632], [3.116, 3.886, 18.543], [6.989, 4.207, 18.425], [1.536, 0.292, 21.114], [5.046, 4.286, 15.619], [5.038, 5.542, 21.117], [5.037, 9.422, 22.59], [8.536, 0.293, 21.117], [6.787, 4.127, 20.634], [1.224, 8.086, 18.351], [2.991, 9.285, 18.569], [1.536, 9.422, 22.588], [1.46, 2.777, 18.507], [8.675, 8.135, 18.239], [3.288, 9.376, 20.632], [10.288, 2.878, 22.218], [1.718, 6.524, 17.23], [1.537, 5.542, 21.117], [1.536, 6.982, 22.642], [5.094, 3.043, 18.057], [6.359, 5.651, 11.552], [3.169, 5.207, 17.021], [4.427, 9.656, 14.661], [7.111, 4.284, 15.117], [5.131, 5.473, 18.888], [10.426, 0.204, 17.05], [6.509, 1.938, 11.243], [6.982, 0.082, 17.06], [7.408, 3.031, 16.57], [9.839, 6.72, 15.116], [9.731, 9.925, 13.17], [4.966, 10.314, 16.405]]}, "structure_after_r2SCAN": {"cell_angstrom": [10.5, 10.5, 28.0], "elements": "O O Si O O O O O O O Si O O O Si Si O O Si Si O O Si Si O O Si O Si Si O Si Si Si Si Si O Si Si O Si O Si O O O O O Si O O O O O O Si O O O O O O O Si O O Si O O O O O Hf O O Hf O O O O O Hf Hf Hf O Hf O O O O Hf O O O Hf O O Hf Hf O O O O O O O Hf O O O Hf Hf Hf O O O O O O O O Hf O O O Hf Hf Hf O Hf O Hf O O Hf O O O O Hf Hf Hf O O Zr O O Zr O O O O O Zr O Zr", "tags": "010111010010110100001001011111000111000000000101000011110111110111111000211212212211112222212211112211211212211121122121221121121222211211221221111111111111", "positions_angstrom": [[8.918, 8.432, 8.537], [3.08, 0.492, 12.168], [9.775, 1.052, 7.303], [7.838, 10.152, 10.315], [10.071, 8.614, 10.843], [5.401, 10.304, 11.027], [4.837, 8.443, 8.135], [10.125, 6.974, 12.835], [6.283, 1.078, 8.751], [0.777, 1.049, 6.716], [8.743, 9.969, 14.271], [5.702, 6.305, 5.706], [0.563, 0.482, 11.187], [5.195, 6.611, 10.156], [7.134, 6.383, 6.578], [3.055, 1.812, 13.109], [3.78, 4.45, 5.451], [2.109, 9.531, 5.591], [1.842, 8.138, 6.432], [5.511, 2.351, 8.105], [6.726, 3.953, 12.874], [2.535, 3.349, 7.405], [4.111, 5.93, 6.102], [9.574, 4.406, 10.388], [6.579, 3.515, 7.882], [10.339, 3.082, 16.402], [0.388, 1.606, 10.093], [4.234, 7.189, 14.689], [5.689, 2.946, 12.179], [8.63, 8.779, 10.066], [4.159, 5.885, 7.726], [8.142, 3.76, 7.604], [2.794, 3.078, 8.974], [4.706, 3.34, 16.201], [3.108, 4.386, 11.486], [0.381, 9.584, 11.972], [8.94, 2.442, 7.004], [2.239, 0.499, 6.289], [9.228, 8.556, 6.946], [8.087, 7.658, 6.177], [5.133, 6.892, 8.569], [8.111, 5.044, 6.579], [3.501, 2.99, 6.14], [4.367, 2.756, 9.174], [4.866, 2.257, 6.631], [10.307, 3.011, 10.718], [2.849, 6.98, 5.783], [10.445, 5.809, 10.312], [3.508, 9.333, 8.464], [3.264, 0.193, 7.57], [6.653, 6.576, 8.121], [2.259, 8.384, 8.001], [8.072, 7.388, 10.815], [2.79, 5.737, 12.271], [1.689, 8.769, 12.352], [3.92, 9.81, 11.483], [0.204, 7.961, 6.489], [2.569, 4.364, 9.947], [8.57, 5.128, 11.506], [8.852, 5.358, 14.448], [4.256, 8.486, 12.382], [7.388, 9.478, 13.522], [8.663, 4.085, 9.115], [6.535, 0.647, 10.318], [3.255, 9.535, 10.025], [10.497, 5.956, 16.684], [9.531, 6.667, 11.411], [1.826, 1.898, 9.437], [6.924, 5.934, 16.521], [9.102, 10.183, 6.694], [2.8, 1.732, 5.358], [9.939, 0.973, 8.923], [10.351, 8.563, 21.953], [5.037, 10.264, 18.449], [8.646, 5.684, 18.757], [6.85, 3.315, 21.956], [5.289, 2.042, 15.529], [1.604, 4.608, 22.327], [3.351, 1.84, 20.566], [5.996, 8.587, 16.189], [10.349, 9.814, 20.37], [3.351, 3.313, 21.954], [8.691, 1.756, 16.755], [10.241, 9.75, 18.298], [2.499, 3.082, 12.213], [5.734, 8.539, 14.061], [8.601, 2.169, 22.38], [3.351, 7.09, 20.568], [6.852, 7.09, 20.567], [8.599, 9.858, 22.328], [8.601, 5.977, 20.855], [8.592, 0.53, 18.725], [10.352, 7.092, 20.564], [1.6, 2.167, 22.378], [2.73, 7.367, 13.367], [6.418, 6.658, 13.163], [2.175, 1.7, 14.436], [10.258, 4.393, 18.131], [3.351, 8.564, 21.955], [5.1, 2.167, 22.379], [1.528, 0.446, 18.83], [3.053, 0.393, 16.74], [10.35, 1.841, 20.567], [4.675, 2.167, 13.102], [3.591, 8.048, 17.295], [5.101, 7.417, 22.38], [5.001, 6.685, 16.639], [6.85, 9.813, 20.371], [10.35, 4.564, 20.373], [4.8, 4.184, 11.431], [7.092, 9.61, 18.236], [1.505, 1.877, 16.408], [6.852, 8.562, 21.954], [9.131, 8.707, 15.265], [8.628, 3.193, 18.387], [5.097, 4.608, 22.328], [8.597, 4.61, 22.33], [8.636, 0.95, 14.87], [6.851, 1.84, 20.568], [3.114, 3.164, 16.454], [8.603, 7.417, 22.38], [5.101, 0.727, 20.855], [1.473, 7.283, 14.972], [1.596, 5.694, 18.741], [3.35, 4.564, 20.37], [3.112, 4.239, 18.321], [7.066, 4.615, 18.156], [1.6, 0.728, 20.852], [5.056, 4.667, 15.342], [5.1, 5.978, 20.855], [5.1, 9.858, 22.328], [8.599, 0.729, 20.855], [6.85, 4.562, 20.372], [1.27, 8.472, 18.125], [3.037, 9.68, 18.33], [1.599, 9.858, 22.326], [1.477, 3.132, 18.304], [8.689, 8.523, 18.089], [3.351, 9.812, 20.37], [10.351, 3.314, 21.956], [1.791, 6.905, 17.029], [1.6, 5.978, 20.855], [1.6, 7.417, 22.38], [5.121, 3.522, 17.806], [6.473, 5.786, 11.53], [3.249, 5.59, 16.844], [4.659, 10.111, 14.373], [7.118, 4.661, 14.846], [5.292, 5.968, 18.637], [10.455, 0.518, 16.757], [6.596, 2.059, 11.142], [7.0, 0.501, 16.854], [7.453, 3.388, 16.266], [9.896, 6.912, 14.92], [9.945, 9.961, 13.178], [5.035, 10.722, 16.174]]}, "run_times": ["melt and quench of 2 cells with the learned potential PET-MAD, 64 runs (156 atoms): 1,876 to 5,556 s each on 4 vCPUs (AMD EPYC, Intel Xeon).", "r²SCAN relaxation, 128 runs (156 atoms): 100 to 693 s each on 16 vCPUs (AMD EPYC, Intel Xeon).", "HSE06 single point, 4 runs (156 atoms): 367 to 879 s each on 16 vCPUs (AMD EPYC, Intel Xeon)."]}